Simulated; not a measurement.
{"formula": "PS", "space_group": "P2_1/c", "property": "relaxed structure and formation energy", "method": {"name": "r²SCAN+rVV10", "program": "dft", "known_error": "On crystals of molecules or chains in our tests, it missed measured formation enthalpies by 0.07 eV per atom and volumes by 3% on average. Its competing phases and elements may have used one too. Put on one zero, their energies agreed within 0.13 meV per atom in nine of ten, but about one magnetic run in fifty ended in another state."}, "notes": ["The hull is built from a list of measured and predicted phases of these elements, in the same method. Most of those were relaxed by a learned potential and then loosely by DFT, which in a few left the potential's cell as it was.", "A label such as P1 counts that element's sites, in the structure's order.", "The gap in r²SCAN+rVV10 is typically 20 to 30% too narrow, by our tests."], "structure": {"cell": {"a": 10.85, "b": 7.05, "c": 11.09, "beta": 115.17}, "sites": [["P", "4e", 0.1695, 0.1983, 0.2424], ["P", "4e", 0.1734, 0.6307, 0.2985], ["P", "4e", 0.2672, 0.0014, 0.154], ["P", "4e", 0.3303, 0.6817, 0.9428], ["S", "4e", 0.1158, 0.714, 0.6176], ["S", "4e", 0.2032, 0.056, 0.4238], ["S", "4e", 0.3165, 0.0785, 0.7997], ["S", "4e", 0.432, 0.6038, 0.8246]], "relaxed_in": "r²SCAN+rVV10", "before_relaxation": {"source": "a guess, made by putting other elements into another crystal's structure, and relaxing or resizing it with learned potentials", "space_group": "P2_1/c", "cell": {"a": 12.044, "b": 7.063, "c": 12.284, "beta": 115.47}, "sites": [["P", "4e", 0.1662, 0.1952, 0.2344], ["P", "4e", 0.1758, 0.6264, 0.2854], ["P", "4e", 0.2587, 0.0017, 0.1589], ["P", "4e", 0.3124, 0.6809, 0.9175], ["S", "4e", 0.1289, 0.7229, 0.6212], ["S", "4e", 0.1912, 0.0494, 0.3957], ["S", "4e", 0.3025, 0.0866, 0.7877], ["S", "4e", 0.4076, 0.5935, 0.8168]]}}, "values": {"formation_energy_eV_per_atom": -0.183, "energy_above_hull_meV_per_atom": 0, "cohesive_energy_eV_per_atom": 3.49, "band_gap_eV": 2.47, "gap_is_direct": false, "least_direct_gap_eV": 2.62, "density_g_per_cm3": 2.18, "volume_Å3_per_atom": 23.99, "magnetic_order": "none", "dimensions_of_bonding": 1, "is_polar": false, "nearest_neighbours_Å": {"P–S": 2.11}, "neighbours": {"P1, P2, P3 and P4": "2 S at 2.11 to 2.15 Å and 1 P at 2.21 Å", "S1, S2, S3 and S4": "2 P at 2.11 to 2.15 Å (93 to 108° apart)"}, "lowest_mixture_of_other_formulas": [{"formula": "P4S3", "space_group": "Pnma", "share_of_atoms": 0.656, "formation_energy_eV_per_atom": -0.153, "structure_is_from": "the Materials Project"}, {"formula": "P4S7", "space_group": "P2_1/c", "share_of_atoms": 0.344, "formation_energy_eV_per_atom": -0.223, "structure_is_from": "the Materials Project"}], "energy_above_that_mixture_meV_per_atom": -6}, "measured": ["Measured on P4S4 (phase not stated): density 2.22 g/cm³ (298 K).", "Measured on P4S4 (α, C2/c): density 2.22 g/cm³ (290 K, monoclinic).", "Measured on P4S4 (phase not stated): formation enthalpy -170.5 kJ/mol (298 K).", "Measured on PS (C2/c): volume 23.57 Å³/atom (diffraction)."], "notes_on_the_results": {"notes": ["DFT reaches this structure both by itself and after a learned potential has taken the relaxation's first steps. No distortion of lower symmetry was looked for, except any that an order of spins or orbitals brings, so the crystal may be unstable against one.", "The strongest bonds, judged by their lengths, form chains, and the shortest contact between those is P–S at 3.42 Å.", "The formation energy is relative to black P (measured enthalpies usually start from red P or else from white P, which lies higher) and orthorhombic S₈.", "Another structure of this formula, a measured one (COD 2106562) in space group C2/c, made of separate P₄S₄ molecules, lies 25 meV per atom above the crystal.", "The relaxed crystal is itself among the listed phases, one built by analogy with a form of PSe.", "No moments survive from a start with parallel spins.", "The band gap is indirect, from Γ to a point near k = (0.47, 0.29, 0.01). The least direct gap lies at a point near k = (0.49, 0.27, 0.01). Here k is in the reciprocal axes of the conventional cell."]}, "run_times": {"relaxation_and_ground_state": ["The learned potential PET-MAD, first guess at the structure, which DFT may not use (32 atoms): 15 s on 4 vCPUs (Intel Xeon).", "r²SCAN+rVV10 single point, 2 runs (32 atoms, 12 k-points, spin-polarised): 16 to 18 s each on 16 vCPUs (AMD EPYC).", "r²SCAN+rVV10 relaxation, 5 runs (32 atoms): from 13 s (48 k-points, 2 steps) to 42 s (12 k-points, 11 steps) on 16 vCPUs (AMD EPYC), summing to 1.7 min.", "r²SCAN+rVV10 single point with band energies, 4 runs (32 atoms, 18 k-points): from 16 s (bands at 15 k-points) to 35 s (bands at 60 k-points) on 16 vCPUs (AMD EPYC), summing to 95 s.", "Together these used 63 vCPU-minutes."]}}